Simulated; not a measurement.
{"material": "amorphous Si₅₅H₃₇N₈ at 1.890 g/cm³", "nominal_atomic_percent": {"H": 37.0, "N": 8.0, "Si": 55.0}, "how_its_cells_were_made": "Learned potentials (NEPs) cooled 6 melts of about 137 atoms (starting temperature 2400 to 2700 K) at 5.5 to 96 K/ps, at the stated density. Of several coolings of each, the amorphous one of lowest energy was annealed by the learned potential PET-MAD. The amorphous ones were 5 from NEP89 and 1 from the NEP fitted to PBEsol. VASP, in r²SCAN+rVV10 without spin, then relaxed each glass's atoms at 0 K. Springs hindered gas molecules from forming while it was hot. The density is an input. So fast a quench leaves far more dangling bonds than a real film has, and the composition may really crystallise or unmix.", "cell": "Number 5 of 6. One cell's values scatter about the glass's.", "atoms_in_the_cell": {"H": 51, "N": 11, "Si": 76}, "structure": {"method": "A learned potential's quench, last relaxed in r²SCAN+rVV10 by our DFT code.", "cubic_cell_side_angstrom": 12.715, "positions_angstrom": {"H": [[3.01, 9.39, 7.55], [11.75, 1.0, 3.92], [10.71, 2.92, 7.67], [0.21, 6.78, 6.34], [3.31, 12.26, 5.01], [2.72, 1.92, 3.41], [2.17, 10.87, 3.75], [5.36, 5.27, 7.31], [8.52, 12.18, 6.59], [1.83, 6.99, 3.15], [12.49, 5.72, 5.14], [4.69, 3.15, 6.94], [6.42, 7.79, 4.45], [11.62, 4.57, 9.61], [0.78, 9.86, 6.19], [0.79, 3.21, 7.22], [3.12, 4.65, 8.07], [4.27, 8.71, 3.85], [4.09, 6.95, 5.45], [3.64, 5.12, 5.68], [2.22, 3.28, 12.1], [0.42, 7.53, 11.18], [6.77, 3.14, 8.17], [11.32, 6.6, 8.49], [8.0, 5.57, 5.8], [3.01, 9.52, 5.21], [12.39, 8.55, 7.89], [8.34, 6.63, 3.71], [2.91, 2.88, 5.28], [3.87, 4.96, 1.14], [2.79, 1.61, 7.63], [6.66, 7.25, 7.08], [2.74, 2.23, 10.0], [0.63, 8.92, 4.0], [3.09, 4.5, 3.43], [10.81, 10.05, 9.25], [1.41, 12.53, 6.71], [8.77, 10.07, 8.0], [7.09, 9.61, 6.4], [7.87, 4.82, 7.99], [12.49, 4.51, 7.12], [9.24, 9.97, 5.46], [11.92, 11.19, 7.4], [11.37, 5.68, 3.35], [1.59, 6.29, 0.44], [7.94, 12.48, 8.72], [12.68, 11.86, 5.18], [0.6, 1.18, 8.08], [2.26, 7.08, 7.44], [0.53, 4.18, 3.59], [11.77, 7.0, 10.4]], "N": [[12.58, 7.61, 10.34], [1.49, 4.62, 10.04], [3.78, 12.66, 5.82], [1.56, 6.76, 8.12], [5.93, 0.85, 7.27], [4.23, 4.24, 10.71], [4.1, 7.38, 6.37], [6.84, 2.83, 5.52], [12.3, 6.62, 5.56], [12.14, 5.15, 12.08], [0.73, 4.22, 7.25]], "Si": [[7.07, 5.1, 11.84], [12.28, 10.71, 6.03], [8.01, 0.33, 1.16], [5.3, 6.74, 7.48], [3.27, 11.54, 9.11], [12.62, 4.28, 10.67], [4.83, 7.66, 9.59], [11.47, 11.67, 11.87], [5.62, 7.59, 1.32], [6.04, 2.54, 7.03], [5.92, 3.52, 4.25], [10.68, 7.23, 5.63], [11.61, 6.69, 2.29], [3.85, 9.09, 6.36], [7.41, 6.04, 1.21], [9.03, 5.8, 4.75], [4.52, 5.93, 11.08], [9.62, 6.88, 1.05], [2.67, 3.55, 10.69], [6.73, 1.66, 10.48], [10.07, 7.2, 7.94], [3.66, 4.01, 4.71], [1.73, 5.07, 8.36], [8.3, 1.88, 4.99], [4.65, 0.11, 0.04], [8.28, 8.88, 10.89], [0.45, 3.69, 2.18], [4.93, 9.41, 12.61], [9.32, 3.68, 3.71], [10.45, 5.03, 12.57], [1.16, 9.39, 1.03], [10.18, 1.59, 8.13], [12.48, 1.97, 11.02], [10.46, 1.07, 11.74], [10.63, 10.74, 2.85], [9.57, 9.26, 8.96], [6.32, 1.91, 2.19], [12.24, 0.8, 9.02], [10.57, 9.54, 4.94], [2.65, 9.68, 11.9], [2.32, 11.03, 2.27], [4.6, 11.09, 1.55], [10.72, 3.49, 1.8], [2.95, 12.03, 11.38], [7.33, 4.1, 2.56], [0.9, 0.21, 12.02], [10.14, 1.32, 1.28], [3.83, 6.36, 0.53], [2.26, 2.13, 2.0], [5.82, 10.31, 6.74], [5.7, 8.62, 3.44], [6.48, 0.14, 8.76], [9.07, 4.36, 10.8], [6.82, 12.59, 11.93], [1.77, 9.85, 9.71], [4.42, 2.26, 0.84], [6.72, 0.28, 3.97], [6.49, 10.39, 11.1], [1.07, 0.16, 1.63], [11.55, 10.01, 0.77], [6.5, 10.79, 2.95], [5.49, 12.52, 5.95], [9.02, 2.1, 10.17], [5.47, 10.8, 9.04], [9.63, 0.41, 6.17], [0.74, 7.98, 2.86], [9.42, 9.06, 0.22], [6.98, 6.95, 10.28], [2.76, 0.18, 7.2], [8.52, 5.75, 8.94], [0.66, 8.01, 8.87], [11.64, 0.16, 2.69], [8.52, 10.76, 1.77], [12.7, 11.41, 10.02], [5.45, 3.35, 11.62], [0.33, 5.54, 0.81]]}}, "density": {"method": "It's an input.", "g_per_cm3": 1.89}, "pressure": {"method": "The static pressure at that density, in r²SCAN+rVV10 by our DFT code.", "known_error": "It was within 1.5 GPa of VASP's in 19 films. It depends on the quench, and isn't a prediction of a deposited film's stress.", "gpa": 0.6}, "thermal_conductivity": {"method": "Calculated by the harmonic theory of Allen and Feldman, in r²SCAN+rVV10 without spin, by our plane-wave PAW DFT code. That relaxed the cell's atoms again at its volume, to 0.003 eV/Å, and found its force constants by perturbation theory, at 500 eV and the k-point (¼, ¼, ¼). They were interpolated to 4×4×4 wavevectors, with the long-ranged forces of the Born charges. A mode's diffusivity sums its couplings to the others by the heat flux, and we gave that sum's delta function a Gaussian's standard deviation of 1.1 meV, which is four spacings of the lower half of the modes. The modes have Bose–Einstein statistics, and the structure is frozen at every temperature. Anharmonicity, the long free paths of sound waves, any electrons' heat and a film's interfaces are left out.", "known_error": "It failed its check, and can read far too low. For 17 films of silicon nitride, silicon and carbon at room temperature, it gave a median 0.7 of the measured value, and 0.4 to 1.0 for eight in ten. It told them apart no better than one constant does. Hydrogenated silicon came out at a third of the measured value, and a bulk diamond-like carbon at under a tenth. Three carbon films read 0.8 to 1.5 at room temperature, and 0.4 to 0.9 at 100 K.", "at_300_k_w_per_m_k": 0.469, "along_x_y_and_z_at_300_k_w_per_m_k": [0.5, 0.489, 0.418], "by_temperature_w_per_m_k": {"100 K": 0.298, "150 K": 0.377, "200 K": 0.422, "250 K": 0.45, "300 K": 0.469, "400 K": 0.49, "500 K": 0.502, "600 K": 0.509}}, "dielectric_response": {"method": "Perturbation theory in r²SCAN+rVV10 by our DFT code, on a shifted 2×2×2 mesh, with the ions' part from the harmonic modes at Γ. One soft mode can dominate that part in a cell.", "known_error": "These weren't checked against measurements, and defect levels in a quenched cell's gap can inflate them. In 16 cells the electronic constant was a median 7% above that of a method in VASP, and the static one 11%.", "electronic_dielectric_constant": 9.04, "static_dielectric_constant": 11.2, "mean_born_charges_e": {"H": -0.38, "N": -2.45, "Si": 0.61}}, "run_times": ["r²SCAN+rVV10 relaxation, perturbation theory with a field and Allen–Feldman sums in our DFT code (138 atoms): 2,018 s on 16 vCPUs (AMD EPYC)."]}